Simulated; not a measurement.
{"formula": "BeSb2", "space_group": "C2/c", "property": "electric field gradients and quadrupole couplings", "method": {"name": "r²SCAN+rVV10", "program": "dft", "known_error": "In our tests on 74 crystals, 83 quadrupole couplings of various elements lay typically 10% from the measured ones, and within 25% four times in five, though small ones can be far off."}, "notes": ["The gradients are for atoms at rest. Vzz is the tensor's principal value of largest size. A coupling is the size of eQVzz/h, for the isotope's tabulated quadrupole moment Q (Stone, IAEA, INDC(NDS)-0833, 2021). A site's number counts its element's sites in the structure's order.", "Spin–orbit coupling is left out, which can move the gradients at and beside Sb. In our tests it moved some heavy elements' by next to nothing, and Bi's in Bi₂Se₃ by over half.", "The remaining notes are on the crystal's structure and ground state.", "The ground state's two gaps alone don't show whether spin–orbit coupling has inverted the bands.", "With spin–orbit coupling a gap in r²SCAN+rVV10 is usually too narrow, unless the bands are inverted, so it needn't be nearer the real one than the gap without."], "caution": "The crystal's structure or ground state is in some doubt; see the notes after the results.", "structure": {"cell": {"a": 11.875, "b": 11.871, "c": 9.287, "beta": 108.6}, "sites": [["Be", "8f", 0.082, 0.1866, 0.0787], ["Be", "8f", 0.1683, 0.4377, 0.4183], ["Sb", "4e", 0, 0.0816, 0.25], ["Sb", "4e", 0, 0.5428, 0.25], ["Sb", "8f", 0.0786, 0.3123, 0.5604], ["Sb", "8f", 0.1726, 0.0617, 0.9423], ["Sb", "8f", 0.2299, 0.3127, 0.2469]], "relaxed_in": "r²SCAN+rVV10", "starting_structure": "a guess, made by putting other elements into another crystal's structure, and relaxing or resizing it with learned potentials"}, "values": {"sites": {"Be1": {"Vzz_1e21_V_per_m2": -0.1, "asymmetry": 0.1, "isotope": "9Be", "quadrupole_coupling_size_MHz": 0.128, "highest_NQR_line_MHz": 0.064}, "Be2": {"Vzz_1e21_V_per_m2": -0.091, "asymmetry": 0.2, "isotope": "9Be", "quadrupole_coupling_size_MHz": 0.117, "highest_NQR_line_MHz": 0.059}, "Sb1": {"Vzz_1e21_V_per_m2": -34.7, "asymmetry": 0.46, "Vzz_axis": "at 31° to its shortest bond (to Be)", "isotope": "121Sb", "quadrupole_coupling_size_MHz": 456, "highest_NQR_line_MHz": 132}, "Sb2": {"Vzz_1e21_V_per_m2": -36.1, "asymmetry": 0.45, "Vzz_axis": "at 31° to its shortest bond (to Be)", "isotope": "121Sb", "quadrupole_coupling_size_MHz": 474, "highest_NQR_line_MHz": 137}, "Sb3": {"Vzz_1e21_V_per_m2": -37.3, "asymmetry": 0.48, "Vzz_axis": "at 32° to its shortest bond (to Be)", "isotope": "121Sb", "quadrupole_coupling_size_MHz": 490, "highest_NQR_line_MHz": 141}, "Sb4": {"Vzz_1e21_V_per_m2": -39.4, "asymmetry": 0.51, "Vzz_axis": "at 32° to its shortest bond (to Be)", "isotope": "121Sb", "quadrupole_coupling_size_MHz": 518, "highest_NQR_line_MHz": 148}, "Sb5": {"Vzz_1e21_V_per_m2": -35.4, "asymmetry": 0.46, "Vzz_axis": "at 30° to its shortest bond (to Be)", "isotope": "121Sb", "quadrupole_coupling_size_MHz": 464, "highest_NQR_line_MHz": 134}}}, "ground_state": {"method": "r²SCAN+rVV10", "program": "dft", "energy_above_hull_meV_per_atom": 7, "magnetic_order": "none"}, "notes_on_the_results": {"notes": ["By Löwdin's projections, Sb2's p orbital along the axis of Vzz holds 1.23 electrons, and the two across it 0.99 each on average; Sb3's p orbital along the axis of Vzz holds 1.24 electrons, and the two across it 0.99 each on average; Sb4's p orbital along the axis of Vzz holds 1.25 electrons, and the two across it 0.98 each on average. These counts move charge from anions to cations, so they compare only between sites with like neighbours, and to about 0.03 electron. In our tests such counts followed large changes of a gradient, but not always those of about 10%.", "The remaining notes are on the crystal's structure and ground state.", "In r²SCAN+rVV10, a gap as narrow as this crystal's is often half the real one, or less."]}, "run_times": {"this_property": ["r²SCAN+rVV10 single point with electric field gradients (24 atoms, 75 k-points): 17 s on 16 vCPUs (AMD EPYC).", "r²SCAN+rVV10 single point (24 atoms, 75 k-points): 30 s on 16 vCPUs (AMD EPYC).", "Together these used 13 vCPU-minutes."]}}